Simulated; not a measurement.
{"material": "amorphous Sb₄₄Ge₂₁Se₂₄Te₁₁", "family": "selector and phase-change alloys", "design": {"base": "Sb", "second": "Te", "second_percent": 11, "third": "Ge", "third_percent": 21, "fourth": "Se", "fourth_percent": 24}, "nominal_atomic_percent": {"Ge": 21.0, "Sb": 44.0, "Se": 24.0, "Te": 11.0}, "method": "One cell of this glass, which learned potentials quenched from the melt and DFT then relaxed. One cell's values scatter about the glass's. The melts were cooled under a load, which was chosen to bring six trial glasses near their measured densities. So fast a quench leaves more disorder than a real glass has, and the composition may really crystallise or unmix. The cells were relaxed in r²SCAN+rVV10 at one k-point, without spin, first by VASP and then more tightly by our DFT code, which moved this cell's atoms by up to 1.32 Å. The density, the neighbours, the spectrum and HSE06's levels are our DFT code's, of the cells as it left them. The moduli, the formation energy and any dielectric constant are VASP's, of the cells as VASP had left them. A cell counts as relaxed if no force is over 0.15 eV/Å. A learned potential proposes how the ions follow a strain or a field, and directions in which it slides are pinned. That can leave one cell's modulus a fifth too high. The moduli are Voigt's averages, an upper bound. Neighbours are counted within 0.4 Å of the sum of their covalent radii but not across four-membered rings, and their means are over the atoms. The mean bond length averages each kind of bond's median. The formation energy is from the elements' crystals and molecules, whose runs had their own cutoff and k-meshes, with no correction. The electrons' responses are plain r²SCAN's. The spectrum is our DFT code's, of independent electrons on a 2×2×2 mesh, with the empty bands raised by HSE06's shift. Tauc's line is fitted where α is 100,000 to 400,000 per cm. The index is at 1550 nm, from that spectrum alone. The index leaves out the defects' absorption, below the Tauc gap or under 0.25 eV in r²SCAN. A nearly gapless cell's index can be a fifth from the others'. In plain r²SCAN this cell's gap is 0.41 eV at Γ, but 0.05 eV on the spectrum's mesh, so a gap at Γ overstates its band gap.", "check_against_measurements": {"summary": "Against measurements on chalcogenide films and glasses, this method's mean error, and its root-mean-square error in a change, were: density 3% low and 4% (32 cases, and 1 with no value); Young's modulus 14% low and 20% (32 cases); index 7% high and 11% (18 cases); dielectric constant κ 4% high and 24% (8 cases, and 2 with no value); Tauc gap 22% low and 29% (27 cases). Over amorphous materials of all sorts, they were 1% high and 2% for 50 bond lengths, and 1% high and 13% for 53 coordination numbers. Between like materials the Tauc gap did no better than predicting no change. There were too few cases to judge dielectric constant κ. No formation energy or thermal conductivity was compared. The check didn't have our DFT code's relaxation, spectra and levels, so the errors with those are untested.", "properties": {"density": {"bar": "met", "least_change_taken_as_resolved": "10%"}, "Young's modulus": {"bar": "missed, with an error in a change of 20%, against a bar of 13% and 44% for predicting no change", "least_change_taken_as_resolved": "22%"}, "refractive index": {"bar": "missed, with an error in a change of 11%, against a bar of 3.5% and 22% for predicting no change", "least_change_taken_as_resolved": "13%"}, "mean bond length": {"bar": "missed, with an error in a change of 2.7% among films, against a bar of 2% and 22% for predicting no change", "least_change_taken_as_resolved": "4%"}, "mean coordination number": {"bar": "missed, with an error in a change of 13% (15% among films), against a bar of 10% and 69% for predicting no change", "least_change_taken_as_resolved": "17%"}}, "failed": {"Tauc gap, between like materials": "an error in a change of 29%, against a bar of 9% and 24% for predicting no change"}}, "atoms_in_the_cell": {"Ge": 21, "Sb": 44, "Se": 24, "Te": 11}, "density_g_per_cm3": 5.708, "youngs_modulus_gpa": null, "mean_coordination": 3.08, "mean_bond_length_angstrom": 2.726, "formation_energy_ev_per_atom": 0.004, "refractive_index": 5.265, "bulk_modulus_gpa": null, "shear_modulus_gpa": null, "hse06_gap_between_levels_at_gamma_ev": 0.535, "failures": ["It gave no response to a field. As VASP had left it, its gap in r²SCAN is under 0.25 eV, which is too narrow for a finite field."], "structure_from_the_learned_potential": {"cubic_cell_side_angstrom": 14.303, "positions_angstrom": {"Ge": [[7.209, 5.603, 10.741], [9.504, 6.082, 0.906], [7.937, 5.945, 4.687], [13.98, 4.054, 0.181], [9.895, 9.044, 3.74], [6.382, 9.249, 10.833], [3.055, 7.159, 4.304], [5.613, 5.542, 5.564], [5.72, 2.345, 1.46], [4.94, 3.409, 12.807], [5.217, 14.152, 6.829], [9.827, 12.439, 14.14], [6.44, 11.152, 12.465], [11.087, 4.616, 12.491], [10.978, 6.184, 7.902], [1.051, 0.835, 10.609], [9.494, 6.108, 11.513], [9.956, 3.736, 0.141], [7.545, 13.031, 9.504], [11.086, 2.639, 6.117], [10.161, 0.769, 3.094]], "Sb": [[12.848, 0.231, 0.133], [6.646, 1.453, 5.172], [12.001, 2.797, 1.564], [2.236, 4.184, 6.538], [10.265, 6.953, 5.429], [0.419, 4.123, 4.112], [0.392, 8.889, 0.109], [0.896, 11.846, 8.503], [3.729, 0.745, 8.909], [10.681, 14.055, 9.456], [4.259, 2.099, 3.668], [13.338, 8.442, 4.932], [14.116, 12.237, 13.009], [6.507, 3.058, 10.677], [4.97, 8.645, 0.796], [8.578, 10.939, 5.085], [5.898, 7.182, 12.477], [14.213, 3.76, 8.461], [3.692, 13.766, 2.714], [0.892, 10.689, 4.837], [11.482, 4.434, 4.066], [10.698, 7.85, 9.979], [4.002, 3.634, 9.226], [10.636, 0.521, 12.316], [11.918, 2.782, 10.846], [13.126, 10.149, 9.581], [14.047, 2.153, 12.629], [3.666, 6.936, 6.899], [3.106, 13.113, 5.462], [1.021, 9.836, 11.619], [8.213, 8.865, 8.869], [8.334, 1.973, 13.315], [1.17, 0.784, 1.704], [13.006, 6.298, 13.33], [2.635, 7.003, 0.259], [1.894, 3.646, 1.613], [3.158, 6.956, 11.705], [4.935, 10.444, 5.227], [3.136, 11.512, 10.513], [13.071, 12.485, 5.74], [12.691, 12.223, 2.801], [12.234, 9.347, 2.404], [0.661, 7.942, 9.342], [2.609, 4.135, 11.794]], "Se": [[10.069, 12.547, 2.655], [5.989, 3.447, 6.729], [1.082, 11.222, 1.015], [13.518, 13.455, 10.459], [7.969, 10.815, 14.242], [8.304, 0.842, 8.84], [9.979, 0.544, 5.564], [0.883, 6.84, 3.366], [4.534, 5.507, 3.371], [6.38, 13.385, 11.546], [2.013, 9.821, 7.027], [6.088, 4.487, 0.361], [7.022, 6.528, 8.559], [4.473, 9.314, 9.43], [13.244, 5.807, 7.139], [9.207, 7.613, 13.344], [9.479, 11.725, 9.922], [6.281, 12.158, 7.674], [11.742, 6.391, 1.719], [13.001, 1.744, 7.23], [3.602, 9.293, 3.23], [13.861, 6.041, 10.748], [4.561, 1.324, 13.943], [6.966, 8.891, 5.728]], "Te": [[2.363, 13.762, 12.454], [9.638, 3.943, 7.939], [8.645, 3.738, 3.482], [1.927, 1.046, 6.727], [7.739, 0.555, 1.442], [6.466, 11.933, 3.364], [11.628, 10.653, 13.354], [4.158, 10.989, 13.748], [7.918, 7.564, 2.543], [14.091, 1.124, 4.115], [11.598, 10.231, 6.691]]}}, "structure_relaxed_by_dft": {"cubic_cell_side_angstrom": 14.362, "positions_angstrom": {"Ge": [[7.275, 5.694, 10.844], [9.101, 5.979, 1.037], [7.925, 6.328, 4.814], [13.884, 4.071, 0.398], [9.945, 9.361, 4.197], [6.705, 9.397, 10.959], [3.144, 7.265, 4.318], [5.653, 5.535, 5.569], [5.738, 2.237, 1.209], [4.796, 3.548, 12.81], [4.792, 0.197, 6.717], [10.026, 12.505, 14.164], [6.673, 11.305, 12.576], [11.232, 4.484, 12.635], [11.107, 6.133, 8.053], [14.268, 0.332, 10.211], [9.605, 5.997, 11.62], [9.987, 3.666, 0.174], [7.284, 13.18, 9.372], [10.966, 2.838, 6.044], [9.973, 0.855, 2.934]], "Sb": [[13.144, 0.226, 0.073], [6.65, 1.333, 5.119], [11.918, 2.596, 1.67], [2.395, 3.82, 6.011], [10.387, 7.021, 5.581], [0.433, 4.149, 3.96], [0.641, 8.878, 0.282], [1.161, 11.431, 8.442], [3.871, 1.133, 9.138], [10.561, 14.137, 9.291], [4.385, 2.02, 3.488], [13.393, 8.432, 4.918], [14.158, 12.079, 12.986], [6.348, 3.227, 10.667], [5.151, 8.936, 0.978], [8.711, 11.283, 5.641], [6.296, 7.389, 12.701], [0.358, 3.451, 8.082], [3.825, 13.738, 2.537], [0.859, 10.667, 4.76], [11.347, 4.578, 3.916], [10.918, 7.729, 10.184], [3.862, 4.059, 9.375], [10.794, 0.451, 12.153], [12.334, 2.678, 10.926], [13.583, 9.627, 9.565], [0.064, 2.279, 12.867], [3.452, 6.415, 6.934], [2.939, 13.169, 5.179], [1.184, 9.478, 11.809], [8.445, 8.816, 8.93], [8.547, 1.98, 13.068], [1.301, 0.8, 1.705], [12.85, 6.363, 13.674], [2.96, 7.166, 0.379], [1.933, 3.67, 1.556], [3.398, 7.256, 11.907], [4.865, 10.903, 5.335], [3.123, 11.321, 10.683], [13.199, 12.403, 5.979], [12.732, 12.334, 3.039], [12.098, 9.538, 2.569], [0.626, 7.116, 9.067], [2.441, 4.523, 11.898]], "Se": [[10.183, 12.737, 2.532], [6.193, 3.459, 6.634], [1.122, 11.362, 0.917], [12.951, 12.632, 10.188], [8.087, 10.986, 0.093], [8.092, 0.832, 8.562], [10.167, 0.621, 5.417], [0.986, 6.956, 3.313], [4.642, 5.625, 3.337], [6.508, 13.509, 11.621], [2.221, 9.679, 6.794], [6.119, 4.448, 0.284], [7.065, 6.611, 8.665], [4.738, 9.423, 9.601], [13.408, 5.867, 7.241], [9.106, 7.617, 13.367], [9.277, 11.845, 9.53], [5.462, 12.488, 7.891], [11.44, 6.53, 1.682], [12.961, 1.862, 6.967], [3.648, 9.499, 3.255], [13.97, 5.718, 10.949], [4.365, 1.373, 13.807], [7.188, 9.36, 6.407]], "Te": [[2.015, 14.065, 11.716], [9.864, 3.849, 8.277], [8.539, 4.075, 3.492], [1.387, 0.622, 7.949], [7.679, 0.428, 0.932], [6.774, 12.223, 3.71], [11.738, 10.579, 13.465], [4.336, 11.152, 13.761], [7.925, 8.108, 2.877], [0.184, 1.158, 4.233], [11.783, 10.141, 6.943]]}}, "structure_as_vasp_had_left_it": {"cubic_cell_side_angstrom": 14.366, "positions_angstrom": {"Ge": [[7.299, 5.651, 10.839], [9.359, 6.111, 0.952], [7.918, 6.158, 4.745], [13.937, 4.076, 0.263], [9.961, 9.216, 4.047], [6.632, 9.329, 10.948], [3.044, 7.244, 4.255], [5.581, 5.582, 5.589], [5.713, 2.373, 1.391], [4.876, 3.539, 12.835], [5.172, 14.31, 6.857], [10.023, 12.497, 14.104], [6.636, 11.24, 12.592], [11.142, 4.524, 12.616], [10.986, 6.071, 7.948], [1.051, 0.835, 10.643], [9.595, 6.093, 11.619], [9.931, 3.672, 0.191], [7.396, 13.034, 9.506], [11.074, 2.687, 6.052], [10.069, 0.774, 2.929]], "Sb": [[12.954, 0.213, 14.357], [6.735, 1.444, 5.131], [11.96, 2.605, 1.589], [2.245, 4.075, 6.388], [10.37, 6.925, 5.475], [0.37, 4.007, 4.076], [0.627, 8.741, 0.257], [0.791, 11.961, 8.633], [3.774, 0.972, 8.995], [10.539, 14.116, 9.191], [4.319, 2.052, 3.666], [13.526, 8.41, 4.888], [14.151, 12.123, 13.003], [6.493, 3.126, 10.748], [5.147, 8.762, 0.934], [8.621, 11.054, 5.512], [6.202, 7.295, 12.665], [14.335, 3.738, 8.326], [3.759, 13.801, 2.695], [0.927, 10.736, 4.889], [11.429, 4.461, 3.925], [10.788, 7.765, 9.999], [4.079, 3.889, 9.248], [10.674, 0.438, 12.117], [12.0, 2.75, 10.865], [13.023, 10.187, 9.548], [14.156, 2.214, 12.706], [3.489, 6.853, 6.883], [3.078, 13.171, 5.414], [1.276, 9.648, 11.817], [8.326, 8.824, 8.892], [8.428, 1.918, 13.209], [1.22, 0.722, 1.638], [12.968, 6.347, 13.391], [2.932, 7.004, 0.356], [1.892, 3.613, 1.612], [3.393, 7.236, 11.874], [4.933, 10.601, 5.272], [3.128, 11.508, 10.535], [13.157, 12.483, 5.888], [12.726, 12.233, 2.957], [12.189, 9.402, 2.504], [0.556, 8.025, 9.499], [2.586, 4.44, 11.736]], "Se": [[10.156, 12.651, 2.511], [6.069, 3.477, 6.678], [1.099, 11.189, 0.965], [13.554, 13.543, 10.486], [8.087, 10.994, 0.09], [8.136, 0.699, 8.568], [10.147, 0.509, 5.407], [0.908, 6.963, 3.216], [4.523, 5.569, 3.373], [6.472, 13.471, 11.67], [2.052, 9.972, 7.101], [6.135, 4.528, 0.324], [7.066, 6.533, 8.647], [4.666, 9.227, 9.623], [13.251, 5.794, 7.152], [9.224, 7.701, 13.395], [9.398, 11.779, 9.771], [5.794, 12.188, 7.947], [11.674, 6.42, 1.686], [12.981, 1.759, 7.19], [3.629, 9.431, 3.204], [13.942, 6.013, 10.821], [4.409, 1.439, 13.965], [6.96, 9.063, 5.981]], "Te": [[2.374, 13.68, 12.386], [9.665, 3.827, 8.039], [8.53, 3.904, 3.484], [1.83, 0.874, 6.971], [7.666, 0.5, 1.212], [6.686, 12.153, 3.681], [11.72, 10.553, 13.374], [4.334, 11.058, 13.845], [8.005, 7.885, 2.689], [14.257, 1.11, 4.095], [11.748, 10.19, 6.915]]}}, "notes_on_the_results": {"why_null": "Values of youngs_modulus_gpa, bulk_modulus_gpa and shear_modulus_gpa that aren't known to be sound are left out."}, "run_times": ["melt and quench on a learned NEP in LAMMPS, and an anneal on PET-MAD-S 1.6, 6 runs (100 atoms): 951 to 1,009 s each on 4 vCPUs (AMD EPYC).", "r²SCAN+rVV10 relaxation in our DFT code, 6 runs (100 atoms): 91 to 226 s each on 8 vCPUs (AMD EPYC).", "r²SCAN optical spectrum and HSE06 levels in our DFT code, 6 runs (100 atoms): 113 to 270 s each on 16 vCPUs (AMD EPYC, Intel Xeon)."]}